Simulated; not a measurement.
{"formula": "C6H4CdN4S2", "space_group": "P2_1/m", "property": "Seebeck coefficient against doping and temperature", "of": {"carriers": "electrons"}, "method": {"name": "Boltzmann equation at a constant relaxation time, on r²SCAN's bands with spin–orbit coupling and without rVV10", "program": "The DFT code and BoltzTraP2 26.3.1", "known_error": "In our only tests with gaps over 1 eV in r²SCAN, on three oxides and TiCoSb, whose gaps reach 2.2 eV, it fell short of all 14 measured coefficients, typically by a third. Our checks add no k-points between the lines that a note describes, so a value can occasionally be off by several times what they show, above all where many bands cross near an edge, as in a supercell."}, "notes": ["Each mass is that of one parabolic band with as many electrons and the same conductivity or Seebeck coefficient.", "The values without an axis are for grains of all orientations side by side. In so low a symmetry the axes are the conductivity's principal ones, which are found anew at each doping and temperature.", "While one sign of carrier conducts, the coefficient depends on how the relaxation time changes with energy, and not on its length. The second set of values has scattering in proportion to the density of states, which in doped crystals missed measurements by more, nearly always falling short, and sometimes had the wrong sign.", "The highest power factor is sought among the dopings of 10¹⁷ to 10²¹ per cm³ that give the coefficient the carriers' own sign, and leave the Fermi level within 0.5 eV of the gap.", "Doping only moves the Fermi level in the static crystal's bands, which is crude at 10²¹ per cm³. Phonon drag and polarons are left out, and whether the crystal can be so doped or so heated isn't calculated.", "The remaining notes are on the crystal's structure and ground state.", "The gap in r²SCAN+rVV10 is typically 20 to 30% too narrow, by our tests."], "caution": "Some of these results are doubtful; see the notes after them.", "structure": {"cell": {"a": 5.562, "b": 12.391, "c": 6.89, "beta": 104.61}, "sites": [["Cd", "2a", 0, 0, 0], ["C", "2e", 0.1017, 0.25, 0.1157], ["C", "2e", 0.5405, 0.25, 0.3883], ["C", "4f", 0.4214, 0.1548, 0.315], ["C", "4f", 0.4382, 0.0963, 0.8096], ["N", "4f", 0.2019, 0.1548, 0.1788], ["N", "4f", 0.3515, 0.6007, 0.1022], ["H", "2e", 0.718, 0.25, 0.4985], ["H", "2e", 0.9246, 0.25, 0.0045], ["H", "4f", 0.5026, 0.0769, 0.3641], ["S", "4f", 0.1488, 0.0874, 0.6842]], "relaxed_in": "r²SCAN+rVV10", "starting_structure": "a measured one from the Crystallography Open Database"}, "values": {"net_doping_per_cm3": [1e+18, 1e+19, 1e+20, 1e+21], "seebeck_coefficient_microvolt_per_K": {"300 K": [-715, -516, -318, -124], "600 K": [-758, -560, -361, -158], "900 K": [-773, -575, -376, -172]}, "seebeck_coefficient_with_scattering_by_density_of_states_microvolt_per_K": {"300 K": [-687, -489, -291, -99], "600 K": [-743, -544, -346, -147], "900 K": [-767, -568, -370, -168]}, "seebeck_coefficient_by_axis_microvolt_per_K": {"best conducting": {"300 K": [-706, -507, -309, -114], "600 K": [-750, -552, -353, -150], "900 K": [-767, -568, -369, -165]}, "second": {"300 K": [-735, -537, -339, -143], "600 K": [-775, -577, -378, -174], "900 K": [-788, -590, -391, -187]}, "third": {"300 K": [null, null, null, null], "600 K": [null, null, null, null], "900 K": [null, null, null, null]}}, "conductivity_over_relaxation_time_1e18_per_ohm_m_s": {"300 K": [0.0054, 0.054, 0.53, 4.7], "600 K": [0.0038, 0.038, 0.38, 3.4], "900 K": [0.0029, 0.029, 0.28, 2.5]}, "conductivity_over_relaxation_time_by_axis_1e18_per_ohm_m_s": {"best conducting": {"300 K": [0.01, 0.099, 0.98, 8.3], "600 K": [0.0066, 0.066, 0.65, 5.7], "900 K": [0.0048, 0.048, 0.47, 4.2]}, "second": {"300 K": [0.0037, 0.037, 0.37, 3.7], "600 K": [0.0031, 0.031, 0.31, 2.9], "900 K": [0.0025, 0.025, 0.25, 2.3]}, "third": {"300 K": [null, null, null, null], "600 K": [null, null, null, null], "900 K": [null, null, null, null]}}, "fermi_level_above_the_conduction_band_bottom_eV": {"300 K": [-0.16, -0.1, -0.04, 0.04], "600 K": [-0.37, -0.25, -0.13, 0.0], "900 K": [-0.59, -0.42, -0.23, -0.04]}, "conductivity_mass_in_electron_masses": {"300 K": [5.2, 5.2, 5.3, 6.0], "600 K": [7.3, 7.3, 7.4, 8.3], "900 K": [9.8, 9.8, 9.9, 11]}, "seebeck_mass_in_electron_masses": {"300 K": [5.5, 5.5, 5.5, 4.7], "600 K": [3.9, 3.9, 3.8, 3.3], "900 K": [2.9, 2.9, 2.9, 2.5]}, "highest_power_factor_over_relaxation_time_1e10_W_per_m_K2_s": {"300 K": 8.3, "600 K": 9.0, "900 K": 7.7}, "doping_at_that_power_factor_per_cm3": {"300 K": 5e+20, "600 K": 7e+20, "900 K": 7e+20}, "seebeck_coefficient_at_that_power_factor_microvolt_per_K": {"300 K": -181, "600 K": -193, "900 K": -200}, "gap_of_these_bands_eV": 2.76}, "ground_state": {"method": "r²SCAN+rVV10", "program": "dft", "energy_above_hull_meV_per_atom": 255, "magnetic_order": "none"}, "notes_on_the_results": {"notes": ["The electrons are so heavy that they may hop rather than move in bands, which the calculation assumes.", "The bands have a gap of 2.76 eV, against a gap of 2.76 eV without spin–orbit coupling.", "The sums count the calculated bands' states within 1.2 eV of the band edges, with BoltzTraP2's limit on the Fermi function's argument (fd._FD_XMAX) set to 60. For the second set, our script finds the mean squared velocity at each energy in bins of 0.005 meV, on up to eight randomly shifted k-meshes.", "BoltzTraP2 interpolated the bands from 684 k-points that symmetry leaves distinct, and misses further points near the edges by about 1 meV. The crystal's lattice planes lie up to 12.4 Å apart, so each k-point near a band edge was put on a line of 16 across the zone, at right angles to those planes. As a check, the sums were repeated with lines of half as many, and with a Fourier series that is smoother from one line to the next, each time with other random shifts. That changes the given tables of Seebeck coefficients and conductivities by 2% or less, with a coefficient's size taken as at least 86 μV/K and at most 500. Any that it changes by over 5%, or doesn't give, is null, as is an axis's coefficient wherever its conductivity is. So is any mass or power factor that rests on one, or itself changes by over 10%, or whose best doping isn't settled.", "The remaining notes are on the crystal's structure and ground state.", "Its volume ends 5% smaller than in the measured structure from which it began. The calculation leaves out thermal and zero-point expansion."]}, "run_times": {"this_property": ["r²SCAN single point (34 atoms, 24 k-points): 18 s on 4 vCPUs (AMD EPYC).", "r²SCAN single point (34 atoms, 80 k-points): 14 s on 16 vCPUs (AMD EPYC).", "r²SCAN single point with band energies, 3 runs (34 atoms, 24 k-points): from 11 s (bands at 32 k-points) to 12 s (bands at 80 k-points) on 16 vCPUs (AMD EPYC), summing to 34 s.", "r²SCAN+SOC single point with band energies, 2 runs (34 atoms, 24 k-points): 22 s (bands at 32 k-points) and 2.4 min (bands at 160 k-points) on 16 vCPUs.", "r²SCAN+SOC single point with band energies, 3 runs (34 atoms, 24 k-points, bands at 178 k-points): 2.2 to 4.3 min each on 16 vCPUs (Intel Xeon), summing to 8.9 min.", "BoltzTraP2, band interpolation and Boltzmann transport, 3 runs (34 atoms, 12 bands): from 9 s (380 irreducible k-points) to 24 s (684 irreducible k-points) on 4 vCPUs, summing to 47 s.", "Together these used 3.4 vCPU-hours."]}}